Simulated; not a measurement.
{"formula": "NiCr11S16", "space_group": "C2/m", "property": "orbital make-up of the electronic states", "method": {"name": "r²SCAN, with Löwdin's projections of the states", "program": "our DFT code", "known_error": "In our tests on 61 crystals, our DFT code and VASP agreed within 0.05 eV on a centre and 1 point on a share nine times in ten, but another choice of orbitals often changes a share by 10 to 60% of itself, and typically moves a centre by 0.1 eV, or by 0.3 for an early metal's d and 0.7 for a metal's p."}, "notes": ["Our DFT code projects the states on free atoms' orbitals, made orthogonal by Löwdin's method, and our own script averages over energy, so counts and shares are approximate.", "A shell's centre is the mean energy of the middle 80% of its filled states, over all its element's atoms, and its marks are the means around their 10% and 90% points. Its count includes its share of the bonds, so a formally empty shell has one too.", "Energies are from the Fermi level, and states are counted down to −12 eV, or −17 for Cr 3d and S 3p. A shell may have gaps between its marks, so its centre is a mean and needn't be a level. Weight in a distant band can pull a mark far out, and the centre too.", "Densities of states are of both spins, and are converged to about 5%, except beside narrow peaks and in dips. Those at the Fermi level are averaged over about 0.1 eV, so beside a steep edge they take in its tail.", "The rest of the states lies in shells that aren't named, such as most elements' outer s, or in no orbital, as between the atoms. Most metals' empty p shells aren't projected on, so their neighbours' counts and shares take in part of that weight.", "The remaining notes are on the crystal's structure and ground state.", "Without a U, r²SCAN can turn an insulating sulfide or selenide with moments into a metal, as r²SCAN did GaV₄S₈ in our tests, though most such metals had no gap in HSE06 either.", "r²SCAN can give a metal moments that are too large, or that the real one lacks, and can choose the wrong order.", "r²SCAN's large moments on Cr made several metals' volumes over 5% too large in our tests."], "caution": "The crystal's structure or ground state is in some doubt; see the notes after the results.", "values": {"filled_shells": {"Ni 3d": {"electrons_per_atom": 8.5, "centre_eV": -3.0, "lower_mark_eV": -5.1, "upper_mark_eV": -1.6}, "Cr 3d": {"electrons_per_atom": 4.8, "centre_eV": -3.04, "lower_mark_eV": -6.4, "upper_mark_eV": -1.3}, "S 3p": {"electrons_per_atom": 4.7, "centre_eV": -4.3, "lower_mark_eV": -6.4, "upper_mark_eV": -1.9}}, "states_at_the_fermi_level_per_eV_per_atom": 0.22, "mean_states_per_eV_per_atom_in_ranges_from_the_fermi_level": {"−1.5 to 0 eV": 0.26, "−0.3 to 0 eV": 0.2, "0 to 0.3 eV": 0.24, "0 to 1.5 eV": 0.53}, "shares_at_the_fermi_level_percent": {"Cr 3d": 60, "S 3p": 22, "Ni 3d": 11, "the rest": 8}, "states_at_the_fermi_level_per_eV_per_atom_of_its_element": {"Ni 3d": 0.64, "Cr 3d": 0.33, "S 3p": 0.083}}, "structure": {"cell": {"a": 12.645, "b": 3.467, "c": 21.321, "beta": 95.23}, "sites": [["Ni", "2a", 0, 0, 0], ["Cr", "2d", 0, 0.5, 0.5], ["Cr", "4i", 0.0632, 0, 0.3183], ["Cr", "4i", 0.1902, 0, 0.9318], ["Cr", "4i", 0.2523, 0, 0.2483], ["Cr", "4i", 0.3063, 0, 0.5722], ["Cr", "4i", 0.4406, 0, 0.1777], ["S", "4i", -0.0099, 0, 0.1111], ["S", "4i", 0.1052, 0, 0.7469], ["S", "4i", 0.1405, 0, 0.5036], ["S", "4i", 0.2434, 0, 0.3614], ["S", "4i", 0.2606, 0, 0.1352], ["S", "4i", 0.3601, 0, 0.9943], ["S", "4i", 0.391, 0, 0.7559], ["S", "4i", 0.4874, 0, 0.6148]], "relaxed_in": "r²SCAN", "starting_structure": "a calculated one from the Alexandria database"}, "ground_state": {"method": "r²SCAN", "program": "our DFT code", "energy_above_hull_meV_per_atom": 14, "magnetic_order": "ferrimagnetic", "kind_of_order_is_decided_in_this_method": false}, "notes_on_the_results": {"notes": ["Within 1.5 eV of the Fermi level the density of states, per eV and atom and averaged over about 0.1 eV, is highest (0.80) at +1.20 eV. Within 1.5 eV of the Fermi level it is lowest (0.025) at −0.70 eV.", "The remaining notes are on the crystal's structure and ground state.", "The magnetic order is undecided, since the lowest states are too close to rank with confidence.", "Against the structure on which the magnetic orders were first compared, the lowest one's relaxation strains the crystal by up to 1.9% and shifts atoms by up to 0.09 Å."]}, "run_times": {"this_property": ["Our DFT code, r²SCAN single point with density of states (28 atoms, 363 k-points, 1,600-point k-mesh for the density of states, spin-polarised): 18 min on 16 vCPUs (Intel Xeon)."]}}